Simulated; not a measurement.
{"formula": "Cu2WS4", "space_group": "I-42m", "property": "quasiparticle band gap", "method": {"name": "G₀W₀ from r²SCAN with the DFT code's correction for the incomplete basis, without phonons or spin–orbit coupling, but for the values that name the coupling", "program": "The DFT code, with the basis correction from", "known_error": "In our tests on 40 compounds of Cu, G₀W₀ from r²SCAN with the basis correction and the self-energy's diagonal alone missed 26 measured band gaps by 0.3 eV on average (by 14% in the median) and by 0.8 at worst, and was too wide in 6 and too narrow in 20. It lay from 0.19 eV below to 0.78 eV above the 14 measured optical gaps, which excitons can lower, and differed from them by 7% in the median. Spin–orbit coupling was included in those tests."}, "notes": ["For the gap with spin–orbit coupling, each band edge is moved as the coupling moves it in r²SCAN.", "Excitons absorb light below this gap: by some tens of meV in a covalent semiconductor, by up to several tenths of an eV in an oxide, and by 1 to 4 eV where molecular ions or separate groups, such as NO₂⁻ or VO₄³⁻, hold them.", "Coordinates of k are in the reciprocal axes of the conventional cell."], "structure": {"cell": {"a": 5.393, "c": 10.119}, "sites": [["Cu", "4c", 0, 0.5, 0], ["W", "2a", 0, 0, 0], ["S", "8i", 0.239, 0.239, 0.1274]], "relaxed_in": "r²SCAN+rVV10", "starting_structure": "a measured one from the Crystallography Open Database"}, "values": {"band_gap_eV": 2.54, "gap_type": "indirect", "valence_top_at": "zone-boundary point k = (0.5, 0.5, 0)", "conduction_bottom_at": "zone-boundary point k = (0, 0, 1)", "least_direct_gap_eV": 2.9, "least_direct_gap_at": "zone-boundary point k = (0.5, 0.5, 0)", "numerical_error_eV": 0.25, "quasiparticle_weight_at_valence_top": 0.72, "quasiparticle_weight_at_conduction_bottom": 0.75, "gap_between_the_same_states_in_r²SCAN_eV": 1.63, "gap_between_the_same_states_with_bare_exchange_eV": 9.6, "band_gap_with_spin_orbit_eV": 2.51, "least_direct_gap_with_spin_orbit_eV": 2.87}, "measured": ["Measured: band gap 2.1 eV (powder, diffuse reflectance).", "Measured: optical gap 2.1 eV (roughly, at an unstated temperature, by diffuse reflectance, on a powder)."], "ground_state": {"method": "r²SCAN+rVV10", "program": "dft", "energy_above_hull_meV_per_atom": 39, "band_gap_eV": 1.61, "band_gap_with_spin_orbit_eV": 1.59, "magnetic_order": "none"}, "notes_on_the_results": {"notes": ["G₀W₀ starts from r²SCAN without rVV10, whose gap on this structure is 1.63 eV.", "On 32 k-points, with the screening and the empty bands cut off at 100 eV, G₀W₀'s gap is an unconverged 2.46 eV between the final edge states. Extrapolating the mesh, from 16 and 32 points, changes that by −0.01 eV. The DFT code's own correction for the incomplete basis, taken from two further runs on that finer mesh, one without it and one with it and with the program's own choice of bands and screening cutoff, changes it by +0.09 eV. The numerical error is about ±0.25 eV, mostly from the basis. The basis's share of that error isn't measured for this crystal, but is taken as 40% of the correction, and at least 0.25 eV.", "The compact d levels of Cu converge very slowly with the basis in GW, so where they form a band edge, the gap rests on the DFT code's correction for that basis, and may be off by a few tenths of an eV.", "As is usual, this G₀W₀ takes only the self-energy's diagonal, and linearises the quasiparticle equation. The weights Z are from the runs without the basis correction.", "The DFT code gives the quasiparticle levels and their correction for the basis, and our own scripts extrapolate them in k-points and interpolate them onto a denser mesh of k-points."]}, "run_times": {"this_property": ["G₀W₀@r²SCAN quasiparticle energies with their ground state, 2 runs (7 atoms, 372 bands, 100 eV screening cutoff): 13 s (16 k-points) and 22 s (32 k-points) on 4 vCPUs (AMD EPYC).", "r²SCAN+rVV10 single point with band energies, 2 runs (7 atoms, 75 k-points): 7 s (bands at 1 k-point) and 8 s (bands at 6 k-points) on 4 vCPUs (AMD EPYC).", "G₀W₀@r²SCAN quasiparticle energies without the basis correction, with their ground state (7 atoms, 32 k-points, 372 bands, 100 eV screening cutoff): 16 s on 4 vCPUs (Intel Xeon).", "G₀W₀@r²SCAN quasiparticle energies with the basis correction, with their ground state (7 atoms, 32 k-points, 241 bands, 101 eV screening cutoff): 17 s on 4 vCPUs (Intel Xeon).", "r²SCAN single point, 2 runs (7 atoms): 7 s (75 k-points) and 10 s (245 k-points) on 4 vCPUs (AMD EPYC).", "r²SCAN single point with band energies, 3 runs (7 atoms, 75 k-points): from 9 s (bands at 12 k-points) to 14 s (bands at 63 k-points) on 4 vCPUs (AMD EPYC), summing to 34 s.", "r²SCAN+SOC single point with band energies (7 atoms, 75 k-points, with a search for the band edges over many further k-points): 11 s on 16 vCPUs (AMD EPYC).", "r²SCAN single point with band energies (7 atoms, 75 k-points, bands at 1 k-point): 6 s on 4 vCPUs (AMD EPYC).", "Together these used 12 vCPU-minutes."]}}